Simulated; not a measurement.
{"formula": "Nb2BAs", "space_group": "P6_3/mmc", "property": "Bader charges", "method": {"name": "r²SCAN, with Bader's analysis of the density", "program": "our DFT code", "known_error": "In our tests on over 100 crystals, our DFT code's and VASP's mean charges of an element differed by 0.01 e in the median, and by about 0.3 e at most, in perchlorates, where our DFT code's match a calculation with all the electrons."}, "notes": ["A Bader charge is not an oxidation state: in a salt it's usually smaller, and in an alloy it also counts how the atoms share the space.", "Our own script averages the atoms' charges, and gives any maximum of the density on a bond between two like atoms of a non-metal or metalloid to those atoms.", "Electrons between the atoms, as in an electride, count as an atom's unless the density has a maximum there."], "structure": {"cell": {"a": 3.386, "c": 12.003}, "sites": [["Nb", "4f", "1/3", "2/3", 0.6006], ["B", "2a", 0, 0, 0], ["As", "2c", "1/3", "2/3", 0.25]], "relaxed_in": "r²SCAN", "starting_structure": "a calculated one from the Open Quantum Materials Database"}, "values": {"mean_charges_e": {"Nb": 1.35, "B": -1.6, "As": -1.09}, "mean_basin_volumes_Å3": {"Nb": 13.2, "B": 12.9, "As": 20.3}}, "ground_state": {"method": "r²SCAN", "program": "our DFT code", "energy_above_hull_meV_per_atom": 22, "magnetic_order": "none"}, "run_times": {"this_property": ["Our DFT code, r²SCAN single point with Bader charges (8 atoms, 1,125 k-points): 15 s on 4 vCPUs (AMD EPYC)."]}}